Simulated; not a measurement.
{"formula": "MgTi2Co3", "space_group": "P4/mmm", "property": "plasma frequency and Fermi velocity", "method": {"name": "r²SCAN", "program": "The DFT code and BoltzTraP2 26.3.1", "known_error": "In our tests on 28 metals, its plasma frequencies missed the measured ones by 13% in the median and were mostly too high, most of all in the magnets Fe and FeSn, at 1.7 and 2.6 times the measured."}, "notes": ["BoltzTraP2 interpolated the bands from 234 irreducible k-points. The sums over the Fermi surface are at 300 K, without spin–orbit coupling. The plasma frequency is Drude's, unscreened. All electrons are taken to have one mean free path λ, which isn't calculated. Correlations that make electrons heavier are left out.", "These are the figures of the magnetic order that is given, and can change much with that order.", "The remaining notes are on the crystal's structure and ground state.", "r²SCAN puts the magnetic metals Cr, Fe and Co too low in energy beside many of their compounds, so one that has been made can seem unstable, most of all where that element is among its competing phases.", "r²SCAN can give a metal moments that are too large, or that the real one lacks, and can choose the wrong order."], "values": {"plasma_frequency_eV": 4.23, "rms_fermi_velocity_1e5_m_per_s": 4.73, "resistivity_times_mean_free_path_1e-16_ohm_m2": 13.9, "lowest_plasma_frequency_eV": 4.21, "highest_plasma_frequency_eV": 4.25, "resistivity_times_mean_free_path_along_best_axis_1e-16_ohm_m2": 13.4, "resistivity_times_mean_free_path_along_worst_axis_1e-16_ohm_m2": 14.9, "spin_polarisation_of_current_percent": 73}, "structure": {"cell": {"a": 2.976, "c": 9.132}, "sites": [["Mg", "1a", 0, 0, 0], ["Ti", "2g", 0, 0, 0.3327], ["Co", "1d", 0.5, 0.5, 0.5], ["Co", "2h", 0.5, 0.5, 0.19]], "relaxed_in": "r²SCAN", "starting_structure": "a calculated one from the Open Quantum Materials Database"}, "ground_state": {"method": "r²SCAN", "program": "dft", "energy_above_hull_meV_per_atom": 20, "magnetic_order": "ferromagnetic"}, "notes_on_the_results": {"notes": ["The plasma frequency is 4.21 eV in the ab plane and 4.25 along c, with a root mean square of 4.23.", "The resistivity times λ is 13.4 × 10⁻¹⁶ Ω m² in the ab plane and 14.9 along c, with a harmonic mean of 13.9.", "The mean plasma frequency is 3.93 eV for the majority spin and 1.56 eV for the minority spin, which add in squares. In these sums the two spins have 0.29 and 0.13 states per eV and atom, with root-mean-square velocities of 5.28 and 3.14 × 10⁵ m/s. With one relaxation time, the current's spin polarisation is 73%, in favour of the majority spin."]}, "run_times": {"this_property": ["r²SCAN single point with band energies (6 atoms, 1,152 k-points, bands at 98 k-points, spin-polarised): 34 s on 4 vCPUs (AMD EPYC).", "r²SCAN single point with band energies, 2 runs (6 atoms, 1,152 k-points, spin-polarised): 14 s (bands at 234 k-points) and 18 s (bands at 320 k-points) on 16 vCPUs (AMD EPYC).", "BoltzTraP2, band interpolation and Boltzmann transport, 2 runs (6 atoms, 9 bands): 9 s (98 irreducible k-points) and 9 s (234 irreducible k-points) on 4 vCPUs (AMD EPYC).", "Together these used 12 vCPU-minutes."]}}